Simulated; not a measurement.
{"formula": "Fe5Sb(PO4)6", "space_group": "P1", "property": "magnetic ground state among collinear orders", "method": {"name": "r²SCAN+U (U = 2.5 eV on Fe)", "program": "dft", "known_error": "On oxides and halides with a U in our tests, it told rightly whether a magnet has a net moment or is an antiferromagnet in 158 of 184, missed measured ordered moments by 0.3 μB on average, and gave an order to 10 of 11 that really have none. Its competing phases and elements may have used any of our builds. Put on one zero, their energies agreed within 0.13 meV per atom in nine of ten, but about one magnetic run in fifty ended in another state."}, "notes": ["The moments are spins alone, and a site's is that within a sphere whose radius is about 0.4 of its atom's shortest bond.", "A label such as Fe1 counts that element's sites, in the structure's order.", "The values with spin–orbit coupling rest on a further run, with no atom moved and the spins started along c. All the others leave it out.", "In our tests on oxides, the gap in r²SCAN with a U missed measured ones by 0.5 eV on average, and was about as often too wide as too narrow.", "With a U, an order of the d orbitals can distort a crystal far more than it really does."], "caution": "Some of these results are doubtful; see the notes after them.", "values": {"magnetic_order": "ferrimagnetic", "kind_of_order_is_decided_in_this_method": false, "net_moment_μB_per_formula_unit": 3.0, "magnetisation_T": 0.079, "site_moments_μB": {"Fe1": 3.51, "Fe2": 4.01, "Fe3": -4.03, "Fe4": 3.53, "Fe5": -4.02, "O4": -0.07, "O8": -0.08, "O13": -0.08, "O15": -0.04, "O11": -0.04, "O9": 0.08, "O24": 0.08, "O5": 0.08, "O17": -0.07, "O12": -0.07, "O21": -0.07, "O10": -0.04, "O14": -0.04, "O2": 0.07, "O22": 0.07, "O7": 0.07}, "with_spin_orbit": {"sizes_of_spin_moments_μB": {"Fe": {"from": 3.51, "to": 4.03}}, "net_spin_moment_μB_per_formula_unit": 3.0}, "without_it_on_the_same_k_points": {"sizes_of_spin_moments_μB": {"Fe": {"from": 3.51, "to": 4.04}}, "net_spin_moment_μB_per_formula_unit": 3.0}, "list_of_orders": [{"order": "spins opposed in none of the Fe1–Fe2 pairs at 2.89 Å, none of the Fe4–Fe5 pairs at 2.97 Å, none of the Fe3–Fe4 pairs at 2.99 Å, all of the Fe2–Fe3 pairs at 4.37 Å and all of the Fe1–Fe3 pairs at 4.97 Å", "energy_meV_per_magnetic_atom": -9.1}, {"order": "the ground state's order (spins opposed in none of the Fe1–Fe2 pairs at 2.89 Å, all of the Fe4–Fe5 pairs at 2.97 Å, all of the Fe3–Fe4 pairs at 2.99 Å, all of the Fe2–Fe3 pairs at 4.37 Å and all of the Fe1–Fe3 pairs at 4.97 Å)", "energy_meV_per_magnetic_atom": -9.1}, {"order": "spins opposed in none of the Fe1–Fe2 pairs at 2.89 Å, none of the Fe4–Fe5 pairs at 2.97 Å, none of the Fe3–Fe4 pairs at 2.99 Å, all of the Fe2–Fe3 pairs at 4.37 Å and none of the Fe1–Fe3 pairs at 4.97 Å", "energy_meV_per_magnetic_atom": -8.8}, {"order": "spins opposed in all of the Fe1–Fe2 pairs at 2.89 Å, none of the Fe4–Fe5 pairs at 2.97 Å, none of the Fe3–Fe4 pairs at 2.99 Å, all of the Fe2–Fe3 pairs at 4.37 Å and none of the Fe1–Fe3 pairs at 4.97 Å", "energy_meV_per_magnetic_atom": -7.2}, {"order": "parallel spins", "energy_meV_per_magnetic_atom": 0}]}, "structure": {"cell": {"a": 8.472, "b": 8.536, "c": 8.541, "alpha": 60.42, "beta": 60.64, "gamma": 60.67}, "sites": [["Fe", "1a", 0, 0, 0], ["Fe", "1a", 0.1367, 0.1405, 0.1401], ["Fe", "1a", 0.3498, 0.3496, 0.3489], ["Fe", "1a", 0.4931, 0.4942, 0.4945], ["Fe", "1a", 0.6364, 0.6383, 0.6382], ["Sb", "1a", 0.8504, 0.8522, 0.8512], ["P", "1a", 0.0397, 0.4499, 0.7401], ["P", "1a", 0.2459, 0.9501, 0.5348], ["P", "1a", 0.4471, 0.7398, 0.0396], ["P", "1a", 0.5342, 0.2464, 0.95], ["P", "1a", 0.739, 0.0407, 0.4484], ["P", "1a", 0.9474, 0.5348, 0.2467], ["O", "1a", 0.0001, 0.6116, 0.8055], ["O", "1a", 0.0463, 0.2609, 0.9072], ["O", "1a", 0.0787, 0.9333, 0.7373], ["O", "1a", 0.1059, 0.5042, 0.3032], ["O", "1a", 0.1739, 0.9913, 0.3839], ["O", "1a", 0.2374, 0.437, 0.5855], ["O", "1a", 0.2551, 0.9046, 0.0493], ["O", "1a", 0.301, 0.1088, 0.5045], ["O", "1a", 0.3834, 0.1735, 0.9903], ["O", "1a", 0.4004, 0.7533, 0.5584], ["O", "1a", 0.436, 0.5828, 0.2342], ["O", "1a", 0.4969, 0.6745, 0.8821], ["O", "1a", 0.5038, 0.3001, 0.1089], ["O", "1a", 0.5547, 0.4031, 0.7547], ["O", "1a", 0.5831, 0.2362, 0.4343], ["O", "1a", 0.6072, 0.8083, 0.0023], ["O", "1a", 0.6737, 0.8828, 0.4964], ["O", "1a", 0.7382, 0.0797, 0.9329], ["O", "1a", 0.7492, 0.556, 0.4013], ["O", "1a", 0.8039, 0.0033, 0.6104], ["O", "1a", 0.8839, 0.4978, 0.6709], ["O", "1a", 0.905, 0.0515, 0.2585], ["O", "1a", 0.932, 0.7369, 0.0792], ["O", "1a", 0.9887, 0.3847, 0.1748]], "relaxed_in": "r²SCAN+U (U = 2.5 eV on Fe)", "starting_structure": "a calculated one from the Materials Project"}, "ground_state": {"method": "r²SCAN+U", "program": "dft", "energy_above_hull_meV_per_atom": 23}, "notes_on_the_results": {"notes": ["By their coarse meshes of k-points, the list's energies can be several meV off.", "The crystal's structure is within 0.1 Å of space group R3.", "The crystal's relaxation began in space group R3 with 36 atoms in the primitive cell, and didn't keep that symmetry.", "The magnetic order is undecided, since the lowest states are too close to rank with confidence. One of them has a net moment of 5.0 μB per formula unit, and the values are for another. Spins are parallel out to 2.89 Å, and opposed in all of the Fe4–Fe5 pairs at 2.98 Å and in all of the Fe3–Fe4 pairs at 3.00 Å.", "This is the lowest state found from 42 collinear starts. The list's distances and energies, per Fe, are from rougher runs with fewer k-points, on the structure relaxed from parallel spins. With the two compared states relaxed and with the full k-points, this state lies 9.3 meV per Fe below parallel spins. The list leaves out further states, from −7.9 up.", "The electrons with a U may settle in several states, and this is the lowest that a search found in this cell. The orbitals with a U have less symmetry than the starting structure, and the atoms were free to follow."]}}